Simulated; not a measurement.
{"formula": "PtS", "space_group": "P4_2/mmc", "property": "the gap in a hybrid whose share of exact exchange follows the crystal's screening", "method": {"name": "a dielectric-dependent hybrid, starting from the crystal as relaxed in r²SCAN", "program": "dft", "run_in": "DD-r²SCANH with spin–orbit coupling", "in_general": "DD-r²SCANH is r²SCAN with a share 1/ε∞ of exact exchange at every range. Elements beyond Ni bring spin–orbit coupling, except beside some lanthanides. Zero-point motion, narrowing wide gaps by up to 1 eV, is omitted. Allowing for both, over 39 solids (Riemelmoser et al., 2026, Nat. Commun. 17, 8323) its mean error was 0.1 eV for gaps under 4.5 eV and 0.4 above. HSE06 rivals it only below 2 eV. The DFT code gives the permittivity and the levels, and our own scripts find the band edges among them.", "caveats": ["This hybrid has no fitted number, but its authors chose r²SCAN as its base by agreement with measured band gaps, and this crystal may have been among those compared."]}, "notes": ["The DFT code calculated the crystal as relaxed in r²SCAN, with no atom moved, in the dielectric-dependent hybrid DD-r²SCANH, which here is r²SCAN with 7.8% exact exchange at every range."], "structure": {"cell": {"a": 3.495, "c": 6.112}, "sites": [["Pt", "2c", 0, 0.5, 0], ["S", "2e", 0, 0, 0.25]], "relaxed_in": "r²SCAN", "starting_structure": "a measured one from the Crystallography Open Database"}, "values": {"band_gap_by_DD-r²SCANH_in_eV": 1.26, "excess_of_the_least_direct_gap_over_the_band_gap_by_DD-r²SCANH_in_eV": 0, "electronic_permittivity_by_r²SCAN": 12.83}, "notes_on_the_results": {"notes": ["That share is the inverse of the electronic permittivity, which by perturbation theory in r²SCAN is 12.8, the mean of the principal values 11.0, 11.0 and 16.4.", "Band gap in DD-r²SCANH, with spin–orbit coupling: 1.26 eV, direct, at M. Without the coupling the band gap is 1.36 eV."]}, "run_times": {"this_calculation": ["r²SCAN DFPT permittivity and Born charges with their ground state (4 atoms, 486 k-points, 800-point k-mesh for the field's response in a reduced basis): 3.7 min on 4 vCPUs (Intel Xeon).", "r²SCAN-based global hybrid single point (4 atoms, 216 k-points): 7 s on 16 vCPUs (AMD EPYC).", "r²SCAN-based global hybrid single point with band energies (4 atoms, 216 k-points, bands at 3 k-points): 12 s on 16 vCPUs (AMD EPYC).", "r²SCAN+SOC single point with band energies (4 atoms, 150 k-points, with a search for the band edges over many further k-points): 26 s on 4 vCPUs (AMD EPYC).", "r²SCAN-based global hybrid+SOC single point (4 atoms, 216 k-points): 63 s on 16 vCPUs (Intel Xeon).", "Together these used 38 vCPU-minutes."]}}